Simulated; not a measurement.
{"reaction": "[MoO₃(OH)]⁻ + H₄SiO₄ ⇌ [MoO₃(H₃SiO₄)]⁻ + H₂O", "what": "Exchange of hydroxide, oxide or water for H₄SiO₄, to give Mo(VI) with 1 × silicate, at a net charge of −1", "ligand": {"name": "silicate", "as_a_neutral_molecule": "H₄SiO₄", "SMILES_without_its_movable_protons,_and_with_its_donors_numbered": "[O-:1][Si]([O-:2])([O-:3])[O-:4]"}, "about": "An equilibrium in water at 25 °C and infinite dilution, of the sort that decides what wet etches, cleans and polishes dissolve and keep in solution. A complex here has one central atom, and is given in its lowest form found, with whatever number of bound waters that has. Ions and ligands are crossed to fill series, so many of these species would really precipitate, polymerise or react further, or form too slowly to be seen, and none of that is considered.", "series": ["Exchange of hydroxide, oxide or water for H₄SiO₄, to give M(VI) with 1 × silicate, at a net charge of −1", "Exchange of hydroxide, oxide or water for L, with a charge of 0, to give Mo(VI) with 1 × L, at a net charge of −1", "Exchange of hydroxide, oxide or water for H₄SiO₄, to give Mo(VI) with n × silicate, at a net charge of −1", "Exchange of hydroxide, oxide or water for H₄SiO₄, to give Mo(VI) with 1 × silicate, at a net charge of q"], "method": {"solvent": "There are two models of the water, both inside a continuum. The fuller one gives each solute 12 explicit outer waters, beyond any that are bound to its centre. The other has no outer waters. The continuum has no hydrogen bonds, and hydrates small or highly charged ions too weakly, so without outer waters a reaction that neutralises charge is often too favourable by many powers of ten.", "structures": "The learned potential OrbMol-v2, with a cheap continuum and corrections from DFT, searched the number of bound waters, the donors, the protons' places, the shape and the conformation. The lowest forms were then relaxed in B3LYP-D4 by PySCF, in C-PCM water with SMD's radii, with def2-SVP on H to F, def2-TZVP on heavier atoms (less the main groups' f functions), and diffuse functions on N, chalcogens and halogens. They were ranked by their free energy in ωB97M-V, the main method, less 8 kJ/mol for each bound water, which is our estimate of its gain from outer waters. The lowest was given outer waters, as were any close second and any likely form with one or two more bound waters, which may last only among outer ones. The lowest of those was then taken, by that method and the potential's vibrations, or by DFT's own where those were in doubt. It's used in every method. The model with no outer waters uses the form from which that cluster was begun, which needn't be its own lowest. Except under its clusters, a species is described below as it is with no outer waters.", "outer_waters": "The learned potential searched about 250 arrangements of the outer waters on that form, and B3LYP-D4 relaxed the whole of the likeliest cluster in which the solute keeps its protons and ligands. Its vibrations are from one-sided differences of DFT's forces, less the potential's estimate of their anharmonic error. A solute X has the chemical potential of X(H₂O)₁₂, less that of (H₂O)₁₂ at a twelfth of the liquid's concentration. One minimum so stands for the liquid's many arrangements. Bound waters may come off as it relaxes, which leaves more than 12 outer ones, and those further ones are subtracted at water's own chemical potential. The solute's conformation isn't searched again among the waters, so it may keep an inner hydrogen bond that they would really open. A free ligand, or an ion with only water's ligands, usually has the mean of two or three independent searches. Any CCSD(T) value with outer waters is ωB97M-V's, plus what CCSD(T) changes in the reaction without them, in which each proton is for this counted as H₃O⁺ less H₂O. There is none if a species has another form among the waters.", "free_energies": "All methods share the terms for nuclear motion: a rigid rotor with B3LYP-D4's unscaled harmonic vibrations, from differences of its forces, with Grimme's free-rotor entropy for modes under about 100 cm⁻¹. Small imaginary wavenumbers, which waters' nearly free turns often give, count as real. The terms include the spin's multiplicity and the symmetry number, which for a complex and its clusters is that of its donors on the nearest ideal polyhedron, halved if it's chiral and its ligand isn't. A linear complex has the whole molecule's, if that is larger. Other forms, conformers and orbital degeneracy aren't counted. Solutes are at 1 mol/L, and water is the pure liquid.", "stand_ins": "So it searched again, with a closed-shell element standing in for the centre, for the forms and outer waters of [MoO₃(OH)]⁻, and for the forms and outer waters of [MoO₃(H₃SiO₄)]⁻. DFT relaxed both results with the real element, and the second was taken if it was clearly lower or a new form.", "energies": "Final energies are single points by PySCF, in the def2-TZVPD basis with density fitting, in SMD's continuum of water at 25 °C, with SMD18's radii for Br and I and at least 2 Å for each metal. Elements past Kr have def2's scalar-relativistic core potentials, and there is no other relativity, no spin–orbit coupling and no counterpoise correction. The second continuum is C-PCM, with 1.2 times the van der Waals radii (1.32 Å for H, and at least 2.4 Å for metals) and no surface tensions. The values in a vacuum are on the same structures. There most ions with two or more negative charges don't bind their last electrons, which only the basis holds in. CCSD(T) is a composite estimate of its basis limit in a vacuum, with ωB97M-V's solvation energy added: Hartree–Fock in quadruple zeta, MP2's correlation extrapolated from triple and quadruple zeta (both by PySCF), and Psi4's DLPNO-CCSD(T) less its local MP2 in triple zeta, with its normal cut-offs, but for a tight one on pairs and looser ones on triples. The bases are jun-cc-pV(n+d)Z for H, B to F and Al to Cl, cc-pwCVnZ for the d block, and aug-cc-pwCVnZ less its highest diffuse shell for the heavier p block, with core potentials from Cu on. The d block's outer cores and the heavier p block's d shells are correlated, and other cores are frozen. On 14 small reactions of ours, the local approximation was 0.014 eV (0.6% of their mean size) from canonical CCSD(T) on average, and at most 0.04 eV (3%), and bound every complex a little too weakly. The local approximation can err more for a metal's oxo ions than for other species. On seven such reactions it was within 0.04 eV of canonical CCSD(T) for four, and off by 1.0, 2.2 and 2.3 powers of ten for the rest, the last being for HMnO₄'s pKa with no outer waters, which it puts at −2.0 against the canonical −4.3 (about 50% off).", "water": "With outer waters, a water molecule's chemical potential is the step from (H₂O)₁₂ to (H₂O)₁₃, by the means of about 16 searches of each. Without them, it's that of one molecule in the continuum, at 55.34 mol/L.", "properties": "Charges, spins and Wiberg's bond orders are of ωB97M-V's orbitals in SMD, in intrinsic atomic orbitals that are built on the free atoms' Hartree–Fock orbitals. The frontier levels are that calculation's too, where the lowest empty one is often a diffuse state, and the dipole is about the centre of mass.", "tests": "Of 464 species that were searched again with twice the starts, 13 came out over 14 kJ/mol lower with outer waters, which is 2.5 powers of ten in a constant, and 13 as much higher. The largest fall was 25 kJ/mol. Of 925 searches of outer waters on ions that had several, 1 ended over 25 kJ/mol above their middle one, or the lower of two. Such a stray is left out, but wouldn't be noticed in a complex with a ligand, which nearly always has only one. In 189 reactions with no outer waters, ωB97M-V/def2-QZVPPD was 2.9 kJ/mol from the main method on average (4.2% of their free energies' mean size). In 189 reactions with no outer waters, ωB97M-V by Psi4 was 0.9 kJ/mol from the main method on average (1.3% of their free energies' mean size).", "runs": "The runs below include those on rival forms, whose warnings needn't apply to the forms that are used."}, "results": [{"model": "with 12 outer waters", "equation": "[MoO₃(OH)]⁻ + H₄SiO₄ ⇌ [MoO₃(H₃SiO₄)]⁻ + H₂O", "known_error": "We found too few measured constants of this sort to check it. As a rough guide, this is the check of our binding constants. Against 553 binding constants that were measured, or follow from measured constants, ωB97M-V's values with 12 outer waters were 2.5 powers of ten off on average (50% of their mean size), with a mean error of +1.8.", "scatter": "Independent searches of one solute's outer waters scatter by about 6 kJ/mol, which here is a standard deviation of about 1.3 in the value.", "log₁₀ K of exchange": {"ωB97M-V": 1.2, "PBE0-D3(BJ)": 1.0, "r²SCAN-D4": -0.6, "CCSD(T)": 2.0}, "agreement": "The 4 methods differ in sign, and span 2.6, or 217% of ωB97M-V's value. They share the structures and the model of the water, whose errors aren't in that spread."}, {"model": "with no outer waters", "equation": "[MoO₃(OH)]⁻ + H₄SiO₄ ⇌ [MoO₃(H₃SiO₄)]⁻ + H₂O", "known_error": "We found too few measured constants of this sort to check it. As a rough guide, this is the check of our binding constants. Against 553 binding constants that were measured, or follow from measured constants, ωB97M-V's values with no outer waters were 9.3 powers of ten off on average (185% of their mean size), with a mean error of +9.3.", "log₁₀ K of exchange": {"ωB97M-V": 0.8, "PBE0-D3(BJ)": 1.0, "r²SCAN-D4": 0.7, "LC-ωPBE-D3(BJ)": 1.4, "CCSD(T)": 1.6}, "agreement": "The 5 methods agree in sign, and span 0.9. They share the structures and the model of the water, whose errors aren't in that spread.", "in_another_continuum": {"ωB97M-V in C-PCM": 1.3}}], "free_energy's_parts_kJ_per_mol": {"ωB97M-V energy in a vacuum": -29.4, "ωB97M-V SMD solvation": 5.2, "B3LYP-D4 nuclear motion, with spin and symmetry": 19.4, "total with no outer waters": -4.8, "ωB97M-V change to the model with outer waters": -1.9, "total with 12 outer waters": -6.8}, "species": [{"species": "[MoO₃(OH)]⁻", "spin": "singlet", "coordination_number": 4, "shape": "tetrahedral", "bonds_to_the_centre": [{"donor": "O", "B3LYP-D4_lengths_Å": [1.736, 1.738, 1.738], "ωB97M-V_bond_orders": [1.5, 1.48, 1.48]}, {"donor": "OH", "B3LYP-D4_lengths_Å": [1.916], "ωB97M-V_bond_orders": [0.71]}], "ωB97M-V_charges_e": {"Mo": 1.88, "O, on average": -0.81, "OH": -0.45}, "most_positive_proton": {"on": "O", "ωB97M-V_charge_e": 0.415, "B3LYP-D4_bond_length_Å": 0.972}, "ωB97M-V_levels_eV": {"highest filled": -10.364, "lowest empty": 0.836}, "ωB97M-V_dipole_D": 4.85, "ωB97M-V_SMD_solvation_energy_kJ_per_mol": -283.3, "CCSD_T1_diagnostic": 0.0261, "B3LYP-D4_zero_point_energy_kJ_per_mol": 55.8, "symmetry_number": 3, "searched": {"relaxations by the learned potential": 528, "constitutions ranked by DFT": 25, "forms that DFT began to relax": 13}, "its_clusters_with_outer_waters": [{"hydrogen_bonds_given_to_the_outer_waters": 1, "hydrogen_bonds_taken_from_them": 7, "ωB97M-V_charge_on_them_e": -0.24, "B3LYP-D4_bonds_to_the_centre_Å": {"O": [1.742, 1.743, 1.754], "OH": [1.863]}, "ωB97M-V_chemical_potential_less_that_with_no_outer_waters_kJ_per_mol": 3.2}, {"hydrogen_bonds_given_to_the_outer_waters": 1, "hydrogen_bonds_taken_from_them": 6, "ωB97M-V_charge_on_them_e": -0.2, "B3LYP-D4_bonds_to_the_centre_Å": {"O": [1.74, 1.747, 1.747], "OH": [1.873]}, "ωB97M-V_chemical_potential_less_that_with_no_outer_waters_kJ_per_mol": 5.3}, {"hydrogen_bonds_given_to_the_outer_waters": 1, "hydrogen_bonds_taken_from_them": 6, "ωB97M-V_charge_on_them_e": -0.19, "B3LYP-D4_bonds_to_the_centre_Å": {"O": [1.739, 1.747, 1.748], "OH": [1.872]}, "ωB97M-V_chemical_potential_less_that_with_no_outer_waters_kJ_per_mol": 5.3}]}, {"species": "H₄SiO₄", "spin": "singlet", "the_ligands'_movable_protons_are_on": {"O": 4}, "most_positive_proton": {"on": "O", "ωB97M-V_charge_e": 0.428, "B3LYP-D4_bond_length_Å": 0.969}, "ωB97M-V_most_negative_donor's_charge_e": -0.92, "ωB97M-V_levels_eV": {"highest filled": -11.719, "lowest empty": 0.585}, "ωB97M-V_dipole_D": 0.04, "ωB97M-V_SMD_solvation_energy_kJ_per_mol": -61.8, "CCSD_T1_diagnostic": 0.011, "B3LYP-D4_zero_point_energy_kJ_per_mol": 146.7, "symmetry_number": 2, "searched": {"relaxations by the learned potential": 176, "constitutions ranked by DFT": 1, "forms that DFT began to relax": 5}, "its_clusters_with_outer_waters": [{"hydrogen_bonds_given_to_the_outer_waters": 4, "hydrogen_bonds_taken_from_them": 5, "ωB97M-V_charge_on_them_e": 0.13, "ωB97M-V_chemical_potential_less_that_with_no_outer_waters_kJ_per_mol": 3.9}, {"hydrogen_bonds_given_to_the_outer_waters": 4, "hydrogen_bonds_taken_from_them": 5, "ωB97M-V_charge_on_them_e": 0.13, "ωB97M-V_chemical_potential_less_that_with_no_outer_waters_kJ_per_mol": 3.7}, {"hydrogen_bonds_given_to_the_outer_waters": 4, "hydrogen_bonds_taken_from_them": 5, "ωB97M-V_charge_on_them_e": 0.12, "ωB97M-V_chemical_potential_less_that_with_no_outer_waters_kJ_per_mol": 6.5}]}, {"species": "[MoO₃(H₃SiO₄)]⁻", "spin": "singlet", "coordination_number": 4, "shape": "tetrahedral", "bonds_to_the_centre": [{"donor": "O of H₃SiO₄", "B3LYP-D4_lengths_Å": [1.907], "ωB97M-V_bond_orders": [0.66]}, {"donor": "O", "B3LYP-D4_lengths_Å": [1.735, 1.736, 1.736], "ωB97M-V_bond_orders": [1.5, 1.5, 1.5]}], "ωB97M-V_charges_e": {"Mo": 1.88, "H₃SiO₄": -0.49, "O, on average": -0.8}, "the_ligands'_movable_protons_are_on": {"O": 3}, "most_positive_proton": {"on": "O", "ωB97M-V_charge_e": 0.425, "B3LYP-D4_bond_length_Å": 0.969}, "ωB97M-V_levels_eV": {"highest filled": -10.42, "lowest empty": 0.61}, "ωB97M-V_dipole_D": 10.4, "ωB97M-V_SMD_solvation_energy_kJ_per_mol": -309.1, "CCSD_T1_diagnostic": 0.0219, "B3LYP-D4_zero_point_energy_kJ_per_mol": 146.2, "symmetry_number": 3, "searched": {"relaxations by the learned potential": 1320, "constitutions ranked by DFT": 108, "forms that DFT began to relax": 32}, "other_forms": [{"form": "[MoO₃(H₃SiO₄)(H₂O)]⁻", "spin": "singlet", "shape": "trigonal bipyramidal", "donors": {"O of H₃SiO₄": 1, "O": 3, "H₂O": 1}, "the_ligands'_movable_protons_are_on": {"O": 3}, "free_energy_above_it_with_no_outer_waters_kJ_per_mol": {"ωB97M-V": 20.4, "PBE0-D3(BJ)": 23.3, "r²SCAN-D4": 15.9, "LC-ωPBE-D3(BJ)": 25.1}}], "B3LYP-D4_harmonic_wavenumbers_cm⁻¹": "20 43 52 115 181 195 215 253 275 302 314 314 324 348 367 390 505 776 789 834 860 865 866 916 928 943 1015 3806 3815 3818", "B3LYP-D4_atoms_Å": "Mo 0.000 0.000 0.000; O -0.211 -1.060 -1.571; Si -0.008 -2.406 -2.446; O 0.054 -1.883 -3.998; O -1.196 -3.505 -2.203; O 1.320 -3.251 -2.000; O -1.410 -0.145 1.002; O 0.213 1.663 -0.450; O 1.387 -0.534 0.894; H 0.157 -2.543 -4.700; H -2.106 -3.267 -2.434; H 2.183 -2.812 -2.027", "forms_compared_with_outer_waters": {"about": "Each is from its own search, and as DFT left it. Their free energies are by ωB97M-V and the learned potential's vibrations, and are unsure by about 10 kJ/mol. ", "forms": [{"form": "[MoO₃(H₃SiO₄)]⁻", "spin": "singlet", "shape": "tetrahedral", "donors": {"O of H₃SiO₄": 1, "O": 3}, "the_ligands'_movable_protons_are_on": {"O": 3}, "free_energy_kJ_per_mol": 0}, {"form": "[MoO₃(H₃SiO₄)(H₂O)]⁻", "spin": "singlet", "shape": "trigonal bipyramidal", "donors": {"O of H₃SiO₄": 1, "O": 3, "H₂O": 1}, "the_ligands'_movable_protons_are_on": {"O": 3}, "free_energy_kJ_per_mol": 1}]}, "its_clusters_with_outer_waters": [{"hydrogen_bonds_given_to_the_outer_waters": 2, "hydrogen_bonds_taken_from_them": 6, "ωB97M-V_charge_on_them_e": -0.13, "B3LYP-D4_bonds_to_the_centre_Å": {"O of H₃SiO₄": [1.883], "O": [1.732, 1.734, 1.749]}, "ωB97M-V_chemical_potential_less_that_with_no_outer_waters_kJ_per_mol": -1.7}], "the_first_cluster's_B3LYP-D4_atoms_Å": "Mo 0.000 0.000 0.000; O 0.020 -1.301 -1.361; Si -0.074 -2.733 -2.128; O 0.090 -2.334 -3.719; O -1.488 -3.487 -1.946; O 1.143 -3.703 -1.625; O -1.380 -0.243 1.021; O -0.069 1.596 -0.712; O 1.432 -0.104 0.969; H 0.075 -3.040 -4.383; H -1.842 -3.787 -1.049; H 2.047 -3.284 -1.520; O 2.592 2.338 -1.164; H 1.627 2.202 -1.038; H 2.662 3.046 -1.822; O -2.499 -4.285 0.322; H -2.184 -5.211 0.453; H -2.090 -3.763 1.057; O 3.364 -0.059 -2.383; H 2.746 -0.082 -3.151; H 3.121 0.761 -1.893; O 3.475 -2.492 -1.283; H 4.251 -2.919 -1.678; H 3.443 -1.569 -1.670; O 1.163 -3.925 2.276; H 1.897 -3.325 1.993; H 1.134 -4.620 1.582; O -1.299 -2.796 2.286; H -0.363 -3.130 2.269; H -1.283 -1.890 1.911; O -2.405 3.095 -0.615; H -1.569 2.581 -0.673; H -2.296 3.810 -1.258; O -1.435 -6.823 0.594; H -1.695 -7.393 -0.145; H -0.516 -6.528 0.382; O 1.034 -5.750 0.154; H 1.805 -6.318 0.005; H 1.068 -5.058 -0.554; O 1.565 -0.122 -4.472; H 1.025 -0.920 -4.272; H 1.973 -0.302 -5.332; O -2.433 -2.985 4.784; H -2.027 -2.917 3.885; H -2.974 -3.787 4.748; O 3.148 -2.192 1.466; H 3.365 -2.384 0.526; H 2.577 -1.396 1.395"}], "run_times": ["a search by a learned potential (OrbMol-v2, with a cheap continuum), with single points by B3LYP-D4 in C-PCM water in PySCF, 3 runs (3 to 15 atoms): 18 to 77 s each on 8 vCPUs (AMD EPYC).", "relaxation of the likeliest forms by B3LYP-D4 in C-PCM water, in PySCF, 6 runs (3 to 9 atoms): 17 to 194 s each on 4 vCPUs (AMD EPYC).", "a search by a learned potential (OrbMol-v2, with a cheap continuum), with single points and forces by B3LYP-D4 in C-PCM water in PySCF (15 atoms): 166 s on 8 vCPUs (AMD EPYC).", "a search by a learned potential (OrbMol-v2, with a cheap continuum and a closed-shell stand-in for the centre), with single points by B3LYP-D4 in C-PCM water in PySCF (15 atoms): 79 s on 8 vCPUs (AMD EPYC).", "a search by a learned potential (OrbMol-v2, with a cheap continuum and a closed-shell stand-in for the centre), with single points and forces by B3LYP-D4 in C-PCM water in PySCF (15 atoms): 181 s on 8 vCPUs (AMD EPYC).", "vibrations by B3LYP-D4 in C-PCM water, in PySCF, 3 runs (3 to 9 atoms): 5 to 172 s each on 4 vCPUs (AMD EPYC).", "def2-TZVPD single points in PySCF, in four functionals in SMD water, and in ωB97M-V also in C-PCM and a vacuum, 13 runs (3 to 15 atoms): 11 to 547 s each on 4 vCPUs (AMD EPYC).", "a search for forms with more bound waters by a learned potential (OrbMol-v2, with a cheap continuum), with single points by B3LYP-D4 in C-PCM water in PySCF, 2 runs (12 to 21 atoms): 43 to 100 s each on 8 vCPUs (AMD EPYC, Intel Xeon).", "a search of outer waters by a learned potential (OrbMol-v2, with a cheap continuum), 8 runs (42 to 51 atoms): 614 to 1,089 s each on 32 vCPUs (AMD EPYC).", "relaxation with outer waters by B3LYP-D4 in C-PCM water, in PySCF, 13 runs (42 to 51 atoms): 342 to 1,458 s each on 16 vCPUs (AMD EPYC, Intel Xeon).", "a search of outer waters by a learned potential (OrbMol-v2, with a cheap continuum), with a closed-shell stand-in for the centre, 5 runs (42 to 51 atoms): 408 to 1,147 s each on 32 vCPUs (AMD EPYC, Intel Xeon).", "vibrations with outer waters by B3LYP-D4 in C-PCM water, in PySCF, 8 runs (42 to 48 atoms): 1,294 to 1,817 s each on 32 vCPUs (AMD EPYC, Intel Xeon).", "def2-TZVPD single points in PySCF, in three functionals in SMD water, 7 runs (42 to 48 atoms): 561 to 1,030 s each on 16 vCPUs (AMD EPYC, Intel Xeon).", "a search by a learned potential (OrbMol-v2, with a cheap continuum), with single points by B3LYP-D4 in C-PCM water in PySCF (21 atoms): 209 s on 16 vCPUs (Intel Xeon).", "relaxation of the likeliest forms by B3LYP-D4 in C-PCM water, in PySCF, 6 runs (12 to 18 atoms): 232 to 864 s each on 8 vCPUs (AMD EPYC, Intel Xeon).", "a search by a learned potential (OrbMol-v2, with a cheap continuum), with single points and forces by B3LYP-D4 in C-PCM water in PySCF, 2 runs (21 atoms): 253 to 328 s each on 16 vCPUs (AMD EPYC).", "a search by a learned potential (OrbMol-v2, with a cheap continuum and a closed-shell stand-in for the centre), with single points by B3LYP-D4 in C-PCM water in PySCF (21 atoms): 175 s on 16 vCPUs (AMD EPYC).", "a search by a learned potential (OrbMol-v2, with a cheap continuum and a closed-shell stand-in for the centre), with single points and forces by B3LYP-D4 in C-PCM water in PySCF, 2 runs (21 atoms): 245 to 383 s each on 16 vCPUs (AMD EPYC, Intel Xeon).", "vibrations by B3LYP-D4 in C-PCM water, in PySCF, 2 runs (12 to 15 atoms): 133 to 256 s each on 16 vCPUs (AMD EPYC).", "def2-TZVPD single points in PySCF, in three functionals in SMD water (51 atoms): 901 s on 32 vCPUs (AMD EPYC)."]}